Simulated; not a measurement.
{"formula": "Ba7Al4Ge9", "space_group": "Fmm2", "property": "surface energy and work function", "of": {"face": "(1 1 1)", "terminations": ["Al, with Ba at 0.28 Å beneath it as cut", "2 Ba, with Ge at 0.53 Å beneath it as cut"]}, "method": {"name": "r²SCAN on a slab", "program": "dft", "known_error": "In our r²SCAN tests, work functions were 0.2 eV too low on average and up to 0.7 (37 faces of 16 crystals), and five elements' mean surface energies within 21% of measurement; compounds' are untested."}, "notes": ["The surface stress is rough: in our test on one face of a metal, it went from 0.8 to 1.9 N/m with the mesh and the thickness.", "The cut breaks 16.6 Ba–Ge (3.35 to 3.86 Å), 6.6 Ba–Ba (4.17 to 4.39 Å), 5.5 Ba–Al (3.57 to 3.83 Å), 1.1 Al–Ge (2.46 Å) and 1.1 Ge–Ge (2.66 Å) bonds per nm², for the two new faces together.", "The slab's two sides differ, so its energy and stress are their means, and any pair of numbers is in the order of the terminations.", "The slab is bare and stoichiometric. A learned potential (PET-OMat) chose its cut and starting positions, from which r²SCAN relaxed it, with its middle held. A reconstruction may have been missed, and no other thickness was tried."], "values": {"mean_surface_energy_J_per_m2": 0.63, "work_function_eV": [3.19, 2.11], "mean_tensile_surface_stress_averaged_over_directions_N_per_m": 0.4, "outer_atoms_move_out_from_slab_middle_A": [{"Al": -0.28}, {"Ba": -0.21}]}, "structure": {"cell": {"a": 10.395, "b": 25.778, "c": 8.7}, "sites": [["Ba", "4a", 0, 0, 0], ["Ba", "8b", 0.25, 0.25, 0.079], ["Ba", "16e", 0.2228, 0.1025, 0.3333], ["Al", "8c", 0, 0.0607, 0.626], ["Al", "8c", 0, 0.2002, 0.8349], ["Ge", "4a", 0, 0, 0.3892], ["Ge", "8c", 0, 0.145, 0.0674], ["Ge", "8c", 0, 0.1558, 0.5847], ["Ge", "8c", 0, 0.2031, 0.3195], ["Ge", "8d", 0.1899, 0, 0.6058]], "relaxed_in": "r²SCAN", "starting_structure": "a calculated one from the Materials Project", "slab": {"atoms": 40, "thickness_A": 12.9, "surface_cell": {"a": 6.78, "b": 13.6, "gamma": 101.8}}}, "ground_state": {"method": "r²SCAN", "program": "dft", "energy_above_hull_meV_per_atom": 2, "magnetic_order": "none"}, "notes_on_the_results": {"notes": ["Another cut of this face gives 0.59 J/m², as the mean of its two sides."]}, "run_times": {"this_property": ["The learned potential PET-OMat, first guess at the structure, which DFT may not use (20 atoms): 9 s on 4 vCPUs (Intel Xeon).", "The learned potential PET-OMat, screening and relaxations of candidate slabs, 3 runs (at most 112 atoms): from 52 s (1 face) to 4.7 min (13 faces) on 16 vCPUs, summing to 7.0 min.", "r²SCAN relaxation in a fixed cell, 6 runs (cell with vacuum): from 55 s (20 atoms, 36 k-points, 7 steps) to 2.0 min (40 atoms, 18 k-points, 6 steps) on 16 vCPUs (AMD EPYC), summing to 10 min.", "r²SCAN single point, 10 runs: from 38 s (20 atoms, 64 k-points, cell with vacuum) to 3.9 min (40 atoms, 252 k-points) on 16 vCPUs (AMD EPYC), summing to 19 min.", "r²SCAN single point with band energies, 2 runs (40 atoms, 32 k-points, bands at 17 k-points, cell with vacuum): 2.8 min each on 16 vCPUs (AMD EPYC).", "Together these used 11 vCPU-hours.", "These runs were for 6 cuts of its faces together."]}}